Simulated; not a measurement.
{"formula": "K3InF4", "space_group": "Pmn2_1", "property": "effective masses", "method": {"name": "r²SCAN without spin–orbit coupling or phonons, as the bare bands' conductivity masses, averaged over each edge's carriers at 300 K", "program": "The DFT code and BoltzTraP2 26.3.1", "known_error": "In our tests against HSE06 with spin–orbit coupling, r²SCAN's mean masses were 8% off for the electrons of 12 semiconductors and 13% off for the holes of nine, which were mostly too light."}, "notes": ["A carrier's mass is the harmonic mean over directions.", "The distance to the next band is the least at one k-point, among the states within 0.1 eV of the edge.", "Coordinates of k are in the reciprocal axes of the conventional cell.", "The remaining notes are on the crystal's structure and ground state.", "The gap of a halide in r²SCAN is typically 25 to 35% too narrow, by our tests."], "structure": {"cell": {"a": 10.377, "b": 5.406, "c": 5.565}, "sites": [["K", "2a", 0, 0.2343, 0], ["K", "4b", 0.2514, 0.2558, 0.4908], ["In", "2a", 0, 0.7373, 0.526], ["F", "2a", 0, 0.1435, 0.4748], ["F", "2a", 0, 0.7238, 0.1355], ["F", "4b", 0.2495, 0.2386, 0.9745]], "relaxed_in": "r²SCAN", "starting_structure": "a calculated one from the Alexandria database"}, "values": {"electron_mass_mₑ": 1.1, "electron_masses_by_direction_mₑ": {"along b": 0.53, "along c": 1.9, "along a": 4.6}, "electron_density_of_states_mass_mₑ": 2.0, "effective_density_of_conduction_states_at_300_K_per_cm3": 7e+19, "conduction_bottom_at": "zone-boundary point k = (0, 0.5, 0)", "distance_to_the_next_conduction_band_eV": 0.0, "hole_mass_mₑ": 1.5, "hole_masses_by_direction_mₑ": {"along c": 0.92, "along b": 1.1, "along a": 26}, "hole_density_of_states_mass_mₑ": 3.1, "effective_density_of_valence_states_at_300_K_per_cm3": 1.4e+20, "valence_top_at": "zone-boundary point k = (0.5, 0.5, 0.5)", "distance_to_the_next_valence_band_eV": 0.0}, "ground_state": {"method": "r²SCAN", "program": "dft", "energy_above_hull_meV_per_atom": 71, "magnetic_order": "none"}, "notes_on_the_results": {"notes": ["Two bands meet at the valence top, to within 5 meV."]}, "run_times": {"this_property": ["r²SCAN single point with band energies, 5 runs (16 atoms, 36 k-points): from 11 s (bands at 42 k-points) to 44 s (bands at 320 k-points) on 16 vCPUs (Intel Xeon), summing to 2.4 min.", "r²SCAN single point with band energies, 2 runs (16 atoms, 36 k-points): 6 s (bands at 2 k-points) and 10 s (bands at 31 k-points) on 4 vCPUs (AMD EPYC).", "BoltzTraP2, band interpolation and Boltzmann transport (16 atoms, 4 bands, 533 irreducible k-points): 12 s on 4 vCPUs (Intel Xeon).", "Together these used 40 vCPU-minutes."]}}